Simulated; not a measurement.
{"formula": "SnTe", "space_group": "Fm-3m", "property": "effective masses", "method": {"name": "HSE06 without phonons, as the bare bands' conductivity masses, averaged over each edge's carriers at 300 K", "program": "dft", "known_error": "Our tests don't cover masses that fail their checks, or that are from a gap under 0.1 eV."}, "notes": ["The remaining notes are on the crystal's structure and ground state.", "The ground state's two gaps alone don't show whether spin–orbit coupling has inverted the bands."], "caution": "The crystal's structure or ground state is in some doubt; see the notes after the results.", "values": {"electron_mass_mₑ": null, "hole_mass_mₑ": null}, "structure": {"cell": {"a": 6.33}, "sites": [["Sn", "4a", 0, 0, 0], ["Te", "4b", 0.5, 0.5, 0.5]], "relaxed_in": "r²SCAN+rVV10", "starting_structure": "a measured one from the Crystallography Open Database"}, "ground_state": {"method": "r²SCAN+rVV10", "program": "dft", "energy_above_hull_meV_per_atom": 0, "magnetic_order": "none"}, "notes_on_the_results": {"notes": ["The electrons have no masses, since the DFT code finds no gap of 0.05 eV or more in HSE06 with spin–orbit coupling.", "The holes have no masses, since the DFT code finds no gap of 0.05 eV or more in HSE06 with spin–orbit coupling.", "The remaining notes are on the crystal's structure and ground state.", "The ground state's bands, in r²SCAN+rVV10, touch or overlap only slightly, and that functional can close a real gap."]}, "run_times": {"this_property": ["HSE06 single point with band energies, 4 runs (2 atoms, 6×6×6 k-mesh): from 7 s (bands at 1 k-point) to 24 s (bands at 3 k-points) on 16 vCPUs (Intel Xeon), summing to 50 s.", "r²SCAN single point with band energies, 2 runs (2 atoms, 5×5×5 k-mesh, bands at 44 k-points): 2 s each on 4 vCPUs (AMD EPYC).", "r²SCAN+SOC single point with band energies, 5 runs (2 atoms, 5×5×5 k-mesh): from 4 s (bands at 1 k-point) to 9 s (bands at 44 k-points) on 4 vCPUs, summing to 29 s.", "HSE06+SOC single point with band energies, 2 runs (2 atoms, 5×5×5 k-mesh, bands at 4 k-points): 38 to 39 s each on 16 vCPUs (AMD EPYC).", "Together these used 36 vCPU-minutes."]}}